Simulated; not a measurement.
{"material": "monolayer Bi₂Se₃ on Ag(111)", "family": "contacts to monolayer semiconductors", "design": {"channel": "Bi2Se3", "contact": "Ag", "face": null}, "system": "monolayer Bi₂Se₃ on Ag(111)", "channel": "Bi₂Se₃", "contact": "Ag", "contact_structure": "fcc", "contact_face": "(111)", "method": "One unstrained sheet on a slab of the contact, relaxed in r²SCAN+rVV10 by our DFT code, with 0.1 eV of Gaussian smearing, from a structure that the learned potential PET-MAD had chosen and relaxed. The Fermi level and the electrostatic potential are from r²SCAN+rVV10 single points in our DFT code. The work of separation is from r²SCAN+rVV10 single points on the whole and its two parts, in our DFT code. The free sheet's HSE06 band edges, from our DFT code, with spin–orbit shifts from HSE06 runs with and without the coupling in our DFT code, are placed by the electrostatic potential at the sheet's innermost atoms. The values are the cells' weighted mean. The sheet can shift the work function even of this contact's underside, so that is taken from a single point on each bare slab, with the contact's atoms left in place, in r²SCAN+rVV10 in our DFT code. The change in the vacuum level is counted from that bare underside too, so it includes any change that the sheet makes by moving the contact's top atoms. The check against measurements used spin–orbit shifts from r²SCAN+rVV10 in VASP, and wasn't repeated with the shifts that are used here.", "check_against_measurements": {"summary": "Against published spectra of 18 monolayers on clean conductors (such as those of Bruix et al.), hole barriers were 0.20 eV off (root mean square, and 0.64 at worst), and the change from one channel to another 0.13 eV off, while three monolayer transistors' electron barriers (Xing et al. and Liu et al.) were 0.16 to 0.63 eV under the calculated ones. The change from one contact to another is much less sure: in those spectra it was 0.23 eV off, no better than predicting no change (0.20), and in devices, mostly of thicker flakes that were calculated as one sheet, it was 0.34 eV off against 0.42, a gain that rests on one laboratory's series, with only 5 of 14 large calculated changes measured at half their size or more. One more measured contact gave no result, as its relaxation didn't settle. A later comparison, with one spectrum each of MoSSe, WSSe, PtTe₂, phosphorene, arsenene and PbI₂ (such as that of Sakano et al.), was worse: their hole barriers were 0.38 eV off (0.73 for phosphorene), and a change of channel 0.41 eV, against 0.73 for predicting none. Beyond those, only the dichalcogenides of Mo and W, PtSe₂, InSe and GaSe were compared. The other properties, the metallic compounds and most of the other contacts weren't.", "properties": {"electron barrier": {"bar": "missed, with an error of 0.23 eV in a change of contact in spectra, against 0.20 for predicting no change, though it met the bar in devices and, over all the spectra, for a change of channel", "least_change_taken_as_resolved": "0.45 eV"}, "hole barrier": {"bar": "missed, with an error of 0.23 eV in a change of contact in spectra, against 0.20 for predicting no change, though it met the bar in devices and, over all the spectra, for a change of channel", "least_change_taken_as_resolved": "0.45 eV"}}, "failed": {"a barrier's change between two contacts, against spectra": "an error in a change of 0.23 eV, against a bar of 0.40 and 0.20 for predicting no change, though it beat that against devices"}}, "limits": "This is an ideal, clean and static contact to an undoped sheet, unlike a metal that is evaporated straight onto one. The free sheet's edges are moved rigidly, which leaves out the contact's screening of the gap and the mixing of their states. Barriers read from transistors can be far lower. Only pure Fe, Co and Ni have spin, and no charge density wave is looked for, though a contact's free top layer can relax into one. A thin slab's work function and the change in its vacuum level swing with its thickness, and the sheet can settle differently on each slab. Here the two slabs' changes are 0.01 eV apart (0.3% of the work function).", "caution": "Some of these results are doubtful; see the notes after them.", "definitions": "The electron barrier is the sheet's conduction edge less the Fermi level, and the hole barrier the Fermi level less its valence edge. The spacing is between the two facing planes of atoms. The work of separation parts the two without letting either relax.", "free_sheet": {"structure": "quintuple layer", "lattice_A": [4.129, 4.129], "ionisation_energy_eV": 6.283, "electron_affinity_eV": 5.511}, "values": {"electron_barrier_eV": -1.011, "hole_barrier_eV": 1.783, "work_function_of_slab_underside_eV": 4.543, "vacuum_level_change_on_adding_sheet_eV": 0.027, "rigid_work_of_separation_J_per_m2": 0.761, "spacing_between_outer_planes_A": 2.561}, "cells": [{"contact_thickness": "4 planes", "contact_strains": [-0.014, -0.014], "area_A2": 132.91, "weight": 0.5, "values": {"electron_barrier_eV": -0.994, "hole_barrier_eV": 1.766, "work_function_of_slab_underside_eV": 4.556, "vacuum_level_change_on_adding_sheet_eV": 0.034, "rigid_work_of_separation_J_per_m2": 0.736, "spacing_between_outer_planes_A": 2.573}, "largest_force_eV_per_A": 0.023, "structure_from_learned_potential": {"cell_A": [[12.388, 0.0, 0.0], [-6.194, 10.729, 0.0], [0.0, 0.0, 30.86]], "symbols": ["Bi", "Bi", "Se", "Se", "Se", "Bi", "Bi", "Se", "Se", "Se", "Bi", "Bi", "Se", "Se", "Se", "Bi", "Bi", "Se", "Se", "Se", "Bi", "Bi", "Se", "Se", "Se", "Bi", "Bi", "Se", "Se", "Se", "Bi", "Bi", "Se", "Se", "Se", "Bi", "Bi", "Se", "Se", "Se", "Bi", "Bi", "Se", "Se", "Se", "Ag", "Ag", "Ag", "Ag", "Ag", "Ag", "Ag", "Ag", "Ag", "Ag", "Ag", "Ag", "Ag", "Ag", "Ag", "Ag", "Ag", "Ag", "Ag", "Ag", "Ag", "Ag", "Ag", "Ag", "Ag", "Ag", "Ag", "Ag", "Ag", "Ag", "Ag", "Ag", "Ag", "Ag", "Ag", "Ag", "Ag", "Ag", "Ag", "Ag", "Ag", "Ag", "Ag", "Ag", "Ag", "Ag", "Ag", "Ag", "Ag", "Ag", "Ag", "Ag", "Ag", "Ag", "Ag", "Ag", "Ag", "Ag", "Ag", "Ag", "Ag", "Ag", "Ag", "Ag", "Ag", "Ag", "Ag", "Ag", "Ag", "Ag", "Ag", "Ag", "Ag", "Ag", "Ag", "Ag"], "positions_A": [[0.926, 10.036, 22.317], [3.004, 11.226, 18.439], [0.936, 12.433, 20.301], [0.928, 10.038, 16.866], [2.99, 11.224, 23.859], [-1.143, 13.618, 22.313], [0.936, 14.819, 18.426], [-1.146, 15.999, 20.298], [-1.13, 13.615, 16.831], [0.92, 14.807, 23.857], [-3.206, 17.186, 22.31], [-1.139, 18.379, 18.409], [-3.194, 19.582, 20.301], [-3.195, 17.189, 16.769], [-1.137, 18.381, 23.855], [5.051, 10.038, 22.309], [7.109, 11.237, 18.428], [5.062, 12.434, 20.329], [5.047, 10.033, 16.769], [7.125, 11.226, 23.858], [2.992, 13.617, 22.306], [5.057, 14.805, 18.42], [3.003, 15.985, 20.317], [2.988, 13.62, 16.789], [5.053, 14.807, 23.86], [0.922, 17.19, 22.311], [2.974, 18.381, 18.435], [0.927, 19.574, 20.303], [0.926, 17.202, 16.757], [2.985, 18.383, 23.857], [9.175, 10.037, 22.313], [11.252, 11.234, 18.469], [9.169, 12.427, 20.306], [9.183, 10.039, 16.847], [11.25, 11.23, 23.858], [7.113, 13.614, 22.303], [9.188, 14.815, 18.421], [7.114, 15.991, 20.323], [7.128, 13.61, 16.769], [9.19, 14.812, 23.857], [5.053, 17.183, 22.307], [7.121, 18.367, 18.443], [5.06, 19.561, 20.298], [5.059, 17.201, 16.804], [7.12, 18.386, 23.858], [-3.588, 9.591, 14.186], [-3.254, 6.772, 14.205], [-0.975, 8.47, 14.225], [1.307, 10.166, 14.189], [-0.648, 5.643, 14.191], [1.632, 7.343, 14.201], [3.912, 9.036, 14.213], [-0.33, 2.822, 14.202], [1.953, 4.514, 14.21], [4.24, 6.208, 14.201], [6.522, 7.904, 14.214], [0.002, -0.001, 14.196], [2.28, 1.688, 14.218], [4.558, 3.387, 14.186], [6.842, 5.076, 14.196], [4.888, 0.561, 14.194], [7.167, 2.258, 14.226], [9.455, 3.956, 14.197], [9.778, 1.134, 14.204], [1.63, 0.188, 11.817], [-4.238, 8.094, 11.817], [-1.956, 9.788, 11.817], [6.52, 0.753, 11.817], [-1.63, 6.964, 11.817], [0.652, 8.658, 11.817], [2.934, 10.352, 11.817], [-1.304, 4.141, 11.817], [0.978, 5.835, 11.817], [3.26, 7.529, 11.817], [5.542, 9.223, 11.817], [11.41, 1.318, 11.817], [1.304, 3.012, 11.817], [3.586, 4.706, 11.817], [5.868, 6.4, 11.817], [3.912, 1.882, 11.817], [6.194, 3.576, 11.817], [8.476, 5.27, 11.817], [8.802, 2.447, 11.817], [0.652, 1.506, 9.417], [-5.216, 9.411, 9.417], [3.26, 0.376, 9.417], [5.542, 2.07, 9.417], [-2.608, 8.282, 9.417], [-0.326, 9.976, 9.417], [8.15, 0.941, 9.417], [-2.282, 5.458, 9.417], [0.0, 7.152, 9.417], [2.282, 8.846, 9.417], [4.564, 10.54, 9.417], [10.432, 2.635, 9.417], [0.326, 4.329, 9.417], [2.608, 6.023, 9.417], [4.89, 7.717, 9.417], [2.934, 3.2, 9.417], [5.216, 4.894, 9.417], [7.498, 6.588, 9.417], [7.824, 3.764, 9.417], [-0.326, 2.823, 7.0], [0.0, 0.0, 7.0], [2.282, 1.694, 7.0], [4.564, 3.388, 7.0], [-3.586, 9.599, 7.0], [4.89, 0.565, 7.0], [7.172, 2.259, 7.0], [-3.26, 6.776, 7.0], [-0.978, 8.47, 7.0], [1.304, 10.164, 7.0], [9.78, 1.129, 7.0], [9.454, 3.953, 7.0], [-0.652, 5.647, 7.0], [1.63, 7.341, 7.0], [3.912, 9.035, 7.0], [1.956, 4.517, 7.0], [4.238, 6.211, 7.0], [6.52, 7.905, 7.0], [6.846, 5.082, 7.0]]}, "structure_after_dft": {"cell_A": [[12.388, 0.0, 0.0], [-6.194, 10.729, 0.0], [0.0, 0.0, 30.86]], "symbols": ["Bi", "Bi", "Se", "Se", "Se", "Bi", "Bi", "Se", "Se", "Se", "Bi", "Bi", "Se", "Se", "Se", "Bi", "Bi", "Se", "Se", "Se", "Bi", "Bi", "Se", "Se", "Se", "Bi", "Bi", "Se", "Se", "Se", "Bi", "Bi", "Se", "Se", "Se", "Bi", "Bi", "Se", "Se", "Se", "Bi", "Bi", "Se", "Se", "Se", "Ag", "Ag", "Ag", "Ag", "Ag", "Ag", "Ag", "Ag", "Ag", "Ag", "Ag", "Ag", "Ag", "Ag", "Ag", "Ag", "Ag", "Ag", "Ag", "Ag", "Ag", "Ag", "Ag", "Ag", "Ag", "Ag", "Ag", "Ag", "Ag", "Ag", "Ag", "Ag", "Ag", "Ag", "Ag", "Ag", "Ag", "Ag", "Ag", "Ag", "Ag", "Ag", "Ag", "Ag", "Ag", "Ag", "Ag", "Ag", "Ag", "Ag", "Ag", "Ag", "Ag", "Ag", "Ag", "Ag", "Ag", "Ag", "Ag", "Ag", "Ag", "Ag", "Ag", "Ag", "Ag", "Ag", "Ag", "Ag", "Ag", "Ag", "Ag", "Ag", "Ag", "Ag", "Ag", "Ag"], "positions_A": [[0.931, 10.038, 22.256], [3.0, 11.225, 18.406], [0.937, 12.442, 20.288], [0.919, 10.036, 16.834], [2.99, 11.223, 23.803], [-1.142, 13.62, 22.254], [0.942, 14.823, 18.388], [-1.144, 16.003, 20.278], [-1.125, 13.606, 16.798], [0.916, 14.81, 23.799], [-3.201, 17.189, 22.253], [-1.141, 18.378, 18.356], [-3.19, 19.578, 20.282], [-3.21, 17.183, 16.724], [-1.135, 18.38, 23.795], [5.056, 10.039, 22.256], [7.103, 11.24, 18.39], [5.057, 12.438, 20.31], [5.04, 10.038, 16.724], [7.125, 11.221, 23.806], [2.994, 13.618, 22.266], [5.059, 14.805, 18.377], [3.008, 15.989, 20.298], [2.986, 13.609, 16.747], [5.053, 14.809, 23.817], [0.925, 17.19, 22.249], [2.974, 18.386, 18.401], [0.917, 19.575, 20.281], [0.934, 17.202, 16.71], [2.984, 18.383, 23.798], [9.179, 10.035, 22.256], [11.25, 11.237, 18.443], [9.159, 12.427, 20.291], [9.188, 10.048, 16.815], [11.25, 11.23, 23.792], [7.116, 13.615, 22.269], [9.191, 14.811, 18.387], [7.115, 15.984, 20.304], [7.134, 13.61, 16.724], [9.192, 14.814, 23.803], [5.058, 17.184, 22.264], [7.121, 18.364, 18.41], [5.059, 19.558, 20.286], [5.053, 17.208, 16.766], [7.126, 18.39, 23.8], [-3.589, 9.593, 14.17], [-3.257, 6.772, 14.195], [-0.979, 8.472, 14.195], [1.305, 10.166, 14.169], [-0.644, 5.641, 14.178], [1.63, 7.343, 14.192], [3.904, 9.033, 14.194], [-0.336, 2.818, 14.186], [1.951, 4.519, 14.197], [4.247, 6.208, 14.185], [6.521, 7.912, 14.192], [0.004, 0.003, 14.186], [2.286, 1.693, 14.198], [4.558, 3.39, 14.17], [6.843, 5.075, 14.188], [4.888, 0.563, 14.188], [7.169, 2.254, 14.196], [9.452, 3.964, 14.182], [9.78, 1.132, 14.196], [1.63, 0.188, 11.82], [-4.238, 8.094, 11.82], [-1.956, 9.788, 11.82], [6.52, 0.753, 11.82], [-1.63, 6.964, 11.82], [0.652, 8.658, 11.82], [2.934, 10.352, 11.82], [-1.304, 4.141, 11.82], [0.978, 5.835, 11.82], [3.26, 7.529, 11.82], [5.542, 9.223, 11.82], [11.41, 1.318, 11.82], [1.304, 3.012, 11.82], [3.586, 4.706, 11.82], [5.868, 6.4, 11.82], [3.912, 1.882, 11.82], [6.194, 3.576, 11.82], [8.476, 5.27, 11.82], [8.802, 2.447, 11.82], [0.652, 1.506, 9.455], [-5.216, 9.411, 9.455], [3.26, 0.376, 9.455], [5.542, 2.07, 9.455], [-2.608, 8.282, 9.455], [-0.326, 9.976, 9.455], [8.15, 0.941, 9.455], [-2.282, 5.458, 9.455], [0.0, 7.152, 9.455], [2.282, 8.846, 9.455], [4.564, 10.54, 9.455], [10.432, 2.635, 9.455], [0.326, 4.329, 9.455], [2.608, 6.023, 9.455], [4.89, 7.717, 9.455], [2.934, 3.2, 9.455], [5.216, 4.894, 9.455], [7.498, 6.588, 9.455], [7.824, 3.764, 9.455], [-0.326, 2.823, 7.068], [0.0, 0.0, 7.068], [2.282, 1.694, 7.068], [4.564, 3.388, 7.068], [-3.586, 9.599, 7.068], [4.89, 0.565, 7.068], [7.172, 2.259, 7.068], [-3.26, 6.776, 7.068], [-0.978, 8.47, 7.068], [1.304, 10.164, 7.068], [9.78, 1.129, 7.068], [9.454, 3.953, 7.068], [-0.652, 5.647, 7.068], [1.63, 7.341, 7.068], [3.912, 9.035, 7.068], [1.956, 4.517, 7.068], [4.238, 6.211, 7.068], [6.52, 7.905, 7.068], [6.846, 5.082, 7.068]]}}, {"contact_thickness": "5 planes", "contact_strains": [-0.014, -0.014], "area_A2": 132.91, "weight": 0.5, "values": {"electron_barrier_eV": -1.028, "hole_barrier_eV": 1.799, "work_function_of_slab_underside_eV": 4.53, "vacuum_level_change_on_adding_sheet_eV": 0.02, "rigid_work_of_separation_J_per_m2": 0.786, "spacing_between_outer_planes_A": 2.55}, "largest_force_eV_per_A": 0.02, "structure_from_learned_potential": {"cell_A": [[12.388, 0.0, 0.0], [-6.194, 10.729, 0.0], [0.0, 0.0, 33.273]], "symbols": ["Bi", "Bi", "Se", "Se", "Se", "Bi", "Bi", "Se", "Se", "Se", "Bi", "Bi", "Se", "Se", "Se", "Bi", "Bi", "Se", "Se", "Se", "Bi", "Bi", "Se", "Se", "Se", "Bi", "Bi", "Se", "Se", "Se", "Bi", "Bi", "Se", "Se", "Se", "Bi", "Bi", "Se", "Se", "Se", "Bi", "Bi", "Se", "Se", "Se", "Ag", "Ag", "Ag", "Ag", "Ag", "Ag", "Ag", "Ag", "Ag", "Ag", "Ag", "Ag", "Ag", "Ag", "Ag", "Ag", "Ag", "Ag", "Ag", "Ag", "Ag", "Ag", "Ag", "Ag", "Ag", "Ag", "Ag", "Ag", "Ag", "Ag", "Ag", "Ag", "Ag", "Ag", "Ag", "Ag", "Ag", "Ag", "Ag", "Ag", "Ag", "Ag", "Ag", "Ag", "Ag", "Ag", "Ag", "Ag", "Ag", "Ag", "Ag", "Ag", "Ag", "Ag", "Ag", "Ag", "Ag", "Ag", "Ag", "Ag", "Ag", "Ag", "Ag", "Ag", "Ag", "Ag", "Ag", "Ag", "Ag", "Ag", "Ag", "Ag", "Ag", "Ag", "Ag", "Ag", "Ag", "Ag", "Ag", "Ag", "Ag", "Ag", "Ag", "Ag", "Ag", "Ag", "Ag", "Ag", "Ag", "Ag", "Ag", "Ag", "Ag", "Ag", "Ag"], "positions_A": [[0.924, 10.037, 24.731], [3.003, 11.226, 20.853], [0.936, 12.437, 22.714], [0.926, 10.039, 19.282], [2.987, 11.224, 26.272], [-1.146, 13.619, 24.727], [0.934, 14.821, 20.839], [-1.149, 16.0, 22.71], [-1.131, 13.615, 19.246], [0.917, 14.808, 26.27], [-3.209, 17.187, 24.723], [-1.141, 18.38, 20.819], [-3.194, 19.583, 22.714], [-3.197, 17.19, 19.18], [-1.139, 18.381, 26.268], [5.048, 10.039, 24.722], [7.106, 11.238, 20.84], [5.06, 12.436, 22.745], [5.044, 10.034, 19.18], [7.123, 11.226, 26.271], [2.99, 13.618, 24.72], [5.055, 14.806, 20.831], [3.003, 15.984, 22.731], [2.985, 13.62, 19.202], [5.05, 14.808, 26.273], [0.92, 17.191, 24.724], [2.971, 18.382, 20.848], [0.923, 19.576, 22.716], [0.924, 17.204, 19.167], [2.982, 18.384, 26.27], [9.172, 10.038, 24.727], [11.251, 11.235, 20.887], [9.163, 12.429, 22.719], [9.181, 10.041, 19.262], [11.248, 11.231, 26.271], [7.11, 13.615, 24.716], [9.187, 14.816, 20.832], [7.111, 15.99, 22.738], [7.127, 13.61, 19.18], [9.188, 14.813, 26.271], [5.05, 17.184, 24.72], [7.119, 18.367, 20.858], [5.057, 19.559, 22.712], [5.056, 17.203, 19.217], [7.118, 18.388, 26.271], [-3.587, 9.591, 16.6], [-3.253, 6.772, 16.619], [-0.974, 8.471, 16.641], [1.306, 10.166, 16.605], [-0.647, 5.643, 16.604], [1.632, 7.344, 16.614], [3.912, 9.036, 16.626], [-0.33, 2.822, 16.615], [1.953, 4.514, 16.624], [4.24, 6.208, 16.613], [6.523, 7.905, 16.628], [0.002, -0.001, 16.608], [2.28, 1.688, 16.632], [4.557, 3.387, 16.6], [6.842, 5.076, 16.608], [4.888, 0.561, 16.608], [7.167, 2.258, 16.642], [9.454, 3.956, 16.609], [9.778, 1.134, 16.618], [1.63, 0.188, 14.23], [-4.238, 8.094, 14.23], [-1.956, 9.788, 14.23], [6.52, 0.753, 14.23], [-1.63, 6.964, 14.23], [0.652, 8.658, 14.23], [2.934, 10.352, 14.23], [-1.304, 4.141, 14.23], [0.978, 5.835, 14.23], [3.26, 7.529, 14.23], [5.542, 9.223, 14.23], [11.41, 1.318, 14.23], [1.304, 3.012, 14.23], [3.586, 4.706, 14.23], [5.868, 6.4, 14.23], [3.912, 1.882, 14.23], [6.194, 3.576, 14.23], [8.476, 5.27, 14.23], [8.802, 2.447, 14.23], [0.652, 1.506, 11.828], [-5.216, 9.411, 11.828], [3.26, 0.376, 11.828], [5.542, 2.07, 11.828], [-2.608, 8.282, 11.828], [-0.326, 9.976, 11.828], [8.15, 0.941, 11.828], [-2.282, 5.458, 11.828], [0.0, 7.152, 11.828], [2.282, 8.846, 11.828], [4.564, 10.54, 11.828], [10.432, 2.635, 11.828], [0.326, 4.329, 11.828], [2.608, 6.023, 11.828], [4.89, 7.717, 11.828], [2.934, 3.2, 11.828], [5.216, 4.894, 11.828], [7.498, 6.588, 11.828], [7.824, 3.764, 11.828], [-0.326, 2.823, 9.42], [0.0, 0.0, 9.42], [2.282, 1.694, 9.42], [4.564, 3.388, 9.42], [-3.586, 9.599, 9.42], [4.89, 0.565, 9.42], [7.172, 2.259, 9.42], [-3.26, 6.776, 9.42], [-0.978, 8.47, 9.42], [1.304, 10.164, 9.42], [9.78, 1.129, 9.42], [9.454, 3.953, 9.42], [-0.652, 5.647, 9.42], [1.63, 7.341, 9.42], [3.912, 9.035, 9.42], [1.956, 4.517, 9.42], [4.238, 6.211, 9.42], [6.52, 7.905, 9.42], [6.846, 5.082, 9.42], [-1.304, 4.141, 7.0], [11.41, 1.318, 7.0], [1.304, 3.012, 7.0], [3.586, 4.706, 7.0], [1.63, 0.188, 7.0], [3.912, 1.882, 7.0], [6.194, 3.576, 7.0], [-4.238, 8.094, 7.0], [-1.956, 9.788, 7.0], [6.52, 0.753, 7.0], [8.802, 2.447, 7.0], [8.476, 5.27, 7.0], [-1.63, 6.964, 7.0], [0.652, 8.658, 7.0], [2.934, 10.352, 7.0], [0.978, 5.835, 7.0], [3.26, 7.529, 7.0], [5.542, 9.223, 7.0], [5.868, 6.4, 7.0]]}, "structure_after_dft": {"cell_A": [[12.388, 0.0, 0.0], [-6.194, 10.729, 0.0], [0.0, 0.0, 33.273]], "symbols": ["Bi", "Bi", "Se", "Se", "Se", "Bi", "Bi", "Se", "Se", "Se", "Bi", "Bi", "Se", "Se", "Se", "Bi", "Bi", "Se", "Se", "Se", "Bi", "Bi", "Se", "Se", "Se", "Bi", "Bi", "Se", "Se", "Se", "Bi", "Bi", "Se", "Se", "Se", "Bi", "Bi", "Se", "Se", "Se", "Bi", "Bi", "Se", "Se", "Se", "Ag", "Ag", "Ag", "Ag", "Ag", "Ag", "Ag", "Ag", "Ag", "Ag", "Ag", "Ag", "Ag", "Ag", "Ag", "Ag", "Ag", "Ag", "Ag", "Ag", "Ag", "Ag", "Ag", "Ag", "Ag", "Ag", "Ag", "Ag", "Ag", "Ag", "Ag", "Ag", "Ag", "Ag", "Ag", "Ag", "Ag", "Ag", "Ag", "Ag", "Ag", "Ag", "Ag", "Ag", "Ag", "Ag", "Ag", "Ag", "Ag", "Ag", "Ag", "Ag", "Ag", "Ag", "Ag", "Ag", "Ag", "Ag", "Ag", "Ag", "Ag", "Ag", "Ag", "Ag", "Ag", "Ag", "Ag", "Ag", "Ag", "Ag", "Ag", "Ag", "Ag", "Ag", "Ag", "Ag", "Ag", "Ag", "Ag", "Ag", "Ag", "Ag", "Ag", "Ag", "Ag", "Ag", "Ag", "Ag", "Ag", "Ag", "Ag", "Ag", "Ag", "Ag", "Ag"], "positions_A": [[0.93, 10.04, 24.633], [2.999, 11.226, 20.785], [0.936, 12.445, 22.66], [0.917, 10.037, 19.211], [2.988, 11.223, 26.18], [-1.144, 13.622, 24.631], [0.941, 14.825, 20.766], [-1.146, 16.005, 22.65], [-1.125, 13.607, 19.173], [0.913, 14.811, 26.175], [-3.203, 17.191, 24.631], [-1.143, 18.38, 20.731], [-3.19, 19.58, 22.655], [-3.213, 17.184, 19.097], [-1.136, 18.382, 26.171], [5.055, 10.041, 24.635], [7.1, 11.243, 20.768], [5.056, 12.441, 22.686], [5.037, 10.041, 19.097], [7.125, 11.223, 26.183], [2.993, 13.62, 24.645], [5.058, 14.806, 20.754], [3.008, 15.989, 22.672], [2.984, 13.61, 19.121], [5.051, 14.81, 26.195], [0.924, 17.192, 24.626], [2.972, 18.387, 20.78], [0.915, 19.576, 22.653], [0.933, 17.204, 19.082], [2.981, 18.384, 26.174], [9.177, 10.037, 24.633], [11.249, 11.238, 20.82], [9.156, 12.429, 22.664], [9.186, 10.05, 19.19], [11.248, 11.232, 26.166], [7.114, 13.617, 24.649], [9.189, 14.813, 20.765], [7.113, 15.986, 22.68], [7.134, 13.612, 19.095], [9.192, 14.817, 26.18], [5.056, 17.186, 24.643], [7.119, 18.364, 20.788], [5.058, 19.558, 22.659], [5.05, 17.211, 19.14], [7.123, 18.393, 26.175], [-3.589, 9.593, 16.565], [-3.258, 6.771, 16.594], [-0.979, 8.471, 16.592], [1.304, 10.166, 16.564], [-0.644, 5.641, 16.574], [1.63, 7.342, 16.591], [3.903, 9.033, 16.591], [-0.336, 2.817, 16.581], [1.95, 4.518, 16.595], [4.247, 6.206, 16.581], [6.521, 7.912, 16.589], [0.002, 0.002, 16.583], [2.286, 1.692, 16.595], [4.557, 3.39, 16.566], [6.842, 5.075, 16.585], [4.887, 0.563, 16.588], [7.169, 2.253, 16.594], [9.451, 3.963, 16.578], [9.78, 1.132, 16.594], [1.63, 0.188, 14.225], [-4.238, 8.094, 14.225], [-1.956, 9.788, 14.225], [6.52, 0.753, 14.225], [-1.63, 6.964, 14.225], [0.652, 8.658, 14.225], [2.934, 10.352, 14.225], [-1.304, 4.141, 14.225], [0.978, 5.835, 14.225], [3.26, 7.529, 14.225], [5.542, 9.223, 14.225], [11.41, 1.318, 14.225], [1.304, 3.012, 14.225], [3.586, 4.706, 14.225], [5.868, 6.4, 14.225], [3.912, 1.882, 14.225], [6.194, 3.576, 14.225], [8.476, 5.27, 14.225], [8.802, 2.447, 14.225], [0.652, 1.506, 11.86], [-5.216, 9.411, 11.86], [3.26, 0.376, 11.86], [5.542, 2.07, 11.86], [-2.608, 8.282, 11.86], [-0.326, 9.976, 11.86], [8.15, 0.941, 11.86], [-2.282, 5.458, 11.86], [0.0, 7.152, 11.86], [2.282, 8.846, 11.86], [4.564, 10.54, 11.86], [10.432, 2.635, 11.86], [0.326, 4.329, 11.86], [2.608, 6.023, 11.86], [4.89, 7.717, 11.86], [2.934, 3.2, 11.86], [5.216, 4.894, 11.86], [7.498, 6.588, 11.86], [7.824, 3.764, 11.86], [-0.326, 2.823, 9.492], [0.0, 0.0, 9.492], [2.282, 1.694, 9.492], [4.564, 3.388, 9.492], [-3.586, 9.599, 9.492], [4.89, 0.565, 9.492], [7.172, 2.259, 9.492], [-3.26, 6.776, 9.492], [-0.978, 8.47, 9.492], [1.304, 10.164, 9.492], [9.78, 1.129, 9.492], [9.454, 3.953, 9.492], [-0.652, 5.647, 9.492], [1.63, 7.341, 9.492], [3.912, 9.035, 9.492], [1.956, 4.517, 9.492], [4.238, 6.211, 9.492], [6.52, 7.905, 9.492], [6.846, 5.082, 9.492], [-1.304, 4.141, 7.116], [11.41, 1.318, 7.116], [1.304, 3.012, 7.116], [3.586, 4.706, 7.116], [1.63, 0.188, 7.116], [3.912, 1.882, 7.116], [6.194, 3.576, 7.116], [-4.238, 8.094, 7.116], [-1.956, 9.788, 7.116], [6.52, 0.753, 7.116], [8.802, 2.447, 7.116], [8.476, 5.27, 7.116], [-1.63, 6.964, 7.116], [0.652, 8.658, 7.116], [2.934, 10.352, 7.116], [0.978, 5.835, 7.116], [3.26, 7.529, 7.116], [5.542, 9.223, 7.116], [5.868, 6.4, 7.116]]}}], "notes_on_the_results": {"notes": ["in the slab's own method the sheet's conduction edge lies at −0.50 eV from the Fermi level, so with 0.1 eV of smearing electrons enter that band and hold the Fermi level there; the electron barrier uses HSE06's edge with its spin–orbit shift, which lies at −0.51 eV from that one", "a negative electron barrier means that there is none, and its size is overstated, by up to 0.51 eV, since in the slab's own method, which has no spin–orbit coupling, that band begins to fill so much later", "some of the sheet's atoms lie about a bond's length from the contact's, so mixed states may lie in its gap"]}, "run_times": ["starting structure from the learned potential PET-MAD, 2 runs (121 to 140 atoms): 39 to 73 s each on 16 vCPUs (AMD EPYC).", "r²SCAN+rVV10 relaxation in our DFT code, 2 runs (121 to 140 atoms): 334 to 712 s each on 60 vCPUs (AMD EPYC, Intel Xeon).", "r²SCAN+rVV10 single point in our DFT code, 2 runs (121 to 140 atoms): 254 to 400 s each on 60 vCPUs (AMD EPYC, Intel Xeon).", "r²SCAN+rVV10 single points on the whole and its two parts in our DFT code, 2 runs (121 to 140 atoms): 207 to 341 s each on 60 vCPUs (AMD EPYC, Intel Xeon).", "single point in r²SCAN+rVV10, in our DFT code, 2 runs (76 to 95 atoms): 92 to 151 s each on 16 vCPUs (AMD EPYC, Intel Xeon).", "HSE06 run on the free sheet of Bi₂Se₃ for its spin–orbit shifts, without the coupling, started from r²SCAN, in our DFT code (5 atoms): 58 s on 16 vCPUs (Intel Xeon).", "HSE06 run on the free sheet of Bi₂Se₃ for its spin–orbit shifts, with the coupling, started from r²SCAN, in our DFT code (5 atoms): 725 s on 16 vCPUs (Intel Xeon)."]}